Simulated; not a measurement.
{"formula": "Ru2TiGa", "space_group": "Fm-3m", "property": "relaxed structure and formation energy", "method": {"name": "r²SCAN", "program": "dft", "known_error": "On alloys and other crystals with few anions or none in our tests, it missed measured formation enthalpies by 0.05 eV per atom and volumes by 1.5% on average. Its competing phases and elements may have used one too. Put on one zero, their energies agreed within 0.13 meV per atom in nine of ten, but about one magnetic run in fifty ended in another state."}, "notes": ["A learned potential took the relaxation's first steps, and DFT finished it. No distortion of lower symmetry was looked for, except any that an order of spins or orbitals brings, so the crystal may be unstable against one.", "The hull is built from a list of measured and predicted phases of these elements, in the same method. Most of those were relaxed by a learned potential and then loosely by DFT, which in a few left the potential's cell as it was.", "In our tests the cohesive energies of 22 transition metals missed by 0.4 eV per atom on average, and a compound carries its elements' errors in proportion.", "The states at the Fermi level are averaged over about 0.1 eV.", "The formation energy is relative to hcp Ru, ω-Ti (lower in r²SCAN than its usual form) and α-Ga.", "Our list of phases has no other structure of this formula, so none was compared.", "The relaxed crystal is itself among the listed phases, one from the Materials Project."], "values": {"formation_energy_eV_per_atom": -0.682, "energy_above_hull_meV_per_atom": 0, "cohesive_energy_eV_per_atom": 5.71, "band_gap_eV": 0.0, "states_at_fermi_level_per_eV_per_atom": 0.79, "unenhanced_sommerfeld_coefficient_mJ_per_K2_per_mol_of_atoms": 1.87, "density_g_per_cm3": 9.54, "volume_Å3_per_atom": 13.91, "magnetic_order": "none", "dimensions_of_bonding": 3, "is_polar": false, "nearest_neighbours_Å": {"Ru–Ga": 2.62, "Ru–Ti": 2.62}, "neighbours": {"Ru": "4 Ti at 2.62 Å, 4 Ga at 2.62 Å and 6 Ru at 3.03 Å", "Ti": "8 Ru at 2.62 Å and 6 Ga at 3.03 Å", "Ga": "8 Ru at 2.62 Å and 6 Ti at 3.03 Å"}, "lowest_mixture_of_other_formulas": [{"formula": "Ti2Ru3Ga", "space_group": "P-3m1", "share_of_atoms": 0.6, "formation_energy_eV_per_atom": -0.754, "structure_is_by_analogy": true}, {"formula": "TiRu4Ga3", "space_group": "I4/mmm", "share_of_atoms": 0.4, "formation_energy_eV_per_atom": -0.538, "structure_is_from": "Alexandria"}], "energy_above_that_mixture_meV_per_atom": -15}, "structure": {"cell": {"a": 6.06}, "sites": [["Ru", "8c", 0.25, 0.25, 0.25], ["Ti", "4a", 0, 0, 0], ["Ga", "4b", 0.5, 0.5, 0.5]], "relaxed_in": "r²SCAN", "before_relaxation": {"source": "a calculated one from the Open Quantum Materials Database", "space_group": "Fm-3m", "cell": {"a": 6.095}, "sites": [["Ru", "8c", 0.25, 0.25, 0.25], ["Ti", "4a", 0, 0, 0], ["Ga", "4b", 0.5, 0.5, 0.5]]}}, "notes_on_the_results": {"notes": ["No lower state came from starting with parallel or opposed spins."]}, "run_times": {"relaxation_and_ground_state": ["The learned potential PET-MAD, first guess at the structure, which DFT may not use (4 atoms): 11 s on 4 vCPUs (AMD EPYC).", "r²SCAN single point, 15 runs: from 4 s (4 atoms, 8×8×8 k-mesh, light settings) to 13 s (8 atoms, 256 k-points, spin-polarised, light settings) on 4 vCPUs (AMD EPYC), summing to 2.1 min.", "r²SCAN relaxation, 2 runs (4 atoms, 4 steps): 7 s (9×9×9 k-mesh) and 14 s (16×16×16 k-mesh) on 4 vCPUs (AMD EPYC).", "r²SCAN single point with band energies (4 atoms, 9×9×9 k-mesh, bands at 132 k-points): 6 s on 4 vCPUs (AMD EPYC).", "Together these used 11 vCPU-minutes."]}}